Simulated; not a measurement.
{"formula": "Ce4ZrO10", "space_group": "R-3m", "property": "relaxed structure and formation energy", "method": {"name": "r²SCAN", "program": "dft", "known_error": "On oxides and halides in our tests, it missed measured formation enthalpies by 0.07 eV per atom and volumes by 1% on average."}, "notes": ["A learned potential took the relaxation's first steps, and DFT finished it. No distortion of lower symmetry was looked for, except any that an order of spins or orbitals brings, so the crystal may be unstable against one.", "The hull is built from a list of measured and predicted phases of these elements, in the same method. Most of those were relaxed by a learned potential and then loosely by DFT, which in a few left the potential's cell as it was.", "In our tests the cohesive energies of 22 transition metals missed by 0.4 eV per atom on average, and a compound carries its elements' errors in proportion.", "A label such as Ce1 counts that element's sites, in the structure's order.", "The formation energy is relative to fcc Ce, ω-Zr (lower in r²SCAN than its usual form) and O₂ molecules.", "The relaxed crystal is itself among the listed phases, one from the Materials Project.", "The gap in r²SCAN is typically 20 to 30% too narrow, by our tests."], "values": {"formation_energy_eV_per_atom": -3.693, "energy_above_hull_meV_per_atom": 29, "cohesive_energy_eV_per_atom": 7.03, "band_gap_eV": 2.03, "gap_is_direct": false, "least_direct_gap_eV": 2.07, "density_g_per_cm3": 6.96, "volume_Å3_per_atom": 12.91, "magnetic_order": "none", "dimensions_of_bonding": 3, "is_polar": false, "nearest_neighbours_Å": {"Zr–O": 2.14, "Ce–O": 2.32}, "neighbours": {"Ce1 and Ce2": "8 O at 2.32 to 2.39 Å [CeO₈ cube]", "Zr": "8 O (2 at 2.14 and 6 at 2.29 Å) [ZrO₈ cube]", "O1": "1 Zr at 2.14 Å and 3 Ce at 2.34 Å", "O2, O3 and O5": "4 Ce at 2.34 to 2.39 Å", "O4": "3 Zr at 2.29 Å and 1 Ce at 2.32 Å"}, "shortest_distances_of_other_pairs_Å": {"Ce–Zr": 3.68, "Ce–Ce": 3.81, "Zr–Zr": 3.81}, "lowest_mixture_of_other_formulas": [{"formula": "CeO2", "space_group": "Fm-3m", "share_of_atoms": 0.8, "formation_energy_eV_per_atom": -3.718, "structure_is_from": "the Materials Project"}, {"formula": "ZrO2", "space_group": "P2_1/c", "share_of_atoms": 0.2, "formation_energy_eV_per_atom": -3.742, "structure_is_from": "the Materials Project"}], "energy_above_that_mixture_meV_per_atom": 29}, "structure": {"cell": {"a": 3.806, "c": 46.314}, "sites": [["Ce", "6c", 0, 0, 0.201], ["Ce", "6c", 0, 0, 0.397], ["Zr", "3a", 0, 0, 0], ["O", "6c", 0, 0, 0.0461], ["O", "6c", 0, 0, 0.1496], ["O", "6c", 0, 0, 0.2525], ["O", "6c", 0, 0, 0.347], ["O", "6c", 0, 0, 0.4485]], "relaxed_in": "r²SCAN", "before_relaxation": {"source": "a calculated one from the Materials Project", "space_group": "R-3m", "cell": {"a": 3.835, "c": 46.594}, "sites": [["Ce", "6c", 0, 0, 0.2008], ["Ce", "6c", 0, 0, 0.3972], ["Zr", "3a", 0, 0, 0], ["O", "6c", 0, 0, 0.0465], ["O", "6c", 0, 0, 0.1498], ["O", "6c", 0, 0, 0.2524], ["O", "6c", 0, 0, 0.3471], ["O", "6c", 0, 0, 0.4488]]}}, "notes_on_the_results": {"notes": ["Through its 8 O, Ce1 shares edges with 12 Ce. Through its 8 O, Ce2 shares edges with 9 Ce and 3 Zr. Through its 8 O, Zr shares edges with 6 Ce and 6 Zr.", "Another structure of this formula, one built by analogy with a form of U₄ZrO₁₀, in space group C2, lies 7 meV per atom above the crystal.", "No moments survive from a start with parallel spins.", "The band gap is indirect, from a point near k = (0.33, 0.33, 0) to the zone-boundary point k = (0, 0.5, 1). The least direct gap lies at a point near k = (0.33, 0.33, 0). Here k is in the reciprocal axes of the conventional cell."]}, "run_times": {"relaxation_and_ground_state": ["r²SCAN single point, 2 runs (15 atoms): 19 s (200 k-points) and 28 s (64 k-points, spin-polarised) on 4 vCPUs (Intel Xeon 6975P-C).", "r²SCAN relaxation (15 atoms, 64 k-points, 5 steps): 19 s on 4 vCPUs (AMD EPYC 9R45).", "r²SCAN single point with band energies, 3 runs (15 atoms, 64 k-points): from 12 s to 33 s (both of those: bands at 38 k-points) on 4 vCPUs, summing to 75 s.", "Together these used 9.4 vCPU-minutes."]}}